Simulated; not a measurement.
{"subject": "InGaZnO₄ with Ti on 25% of the Zn sites (3.1×10²¹ cm⁻³)", "series": ["Dopants on 25% of the Zn sites of InGaZnO₄ (3.1×10²¹ cm⁻³)", "Ti on Zn in InGaZnO₄"], "host": {"name": "InGaZnO₄", "space_group": "R3m", "conventional_vectors_ang": {"a": [-1.655, 2.867, 0.0], "b": [3.311, 0.0, 0.0], "c": [0.0, 0.0, -25.765]}, "about": "Its lattice was relaxed beforehand in our DFT code, with r²SCAN. It's a crystal with its Ga and Zn in separate layers. Real IGZO has those mixed, and in transistors is mostly amorphous.", "conduction_edge_at": "Γ", "valence_edge_at": "0.33 of the way from Γ to Z"}, "cell": {"about": "One neutral dopant in a periodic cell with the undoped lattice, so the dopants form an ordered array, all of them substitutional, with no pairs, clusters or compensating defects. It doesn't show whether so much can be dissolved, or how much of it would be active in a real sample. In particular, one neutral dopant can't form a negative DX centre by taking another's electron.", "formula": "Zn3In4Ga4O16Ti", "nearest_dopants_apart_ang": 6.6, "vectors_ang": [[-3.311, 5.734, 0.0], [6.621, 0.0, 0.0], [0.0, -3.823, -8.588]]}, "structure": {"method": "r²SCAN in VASP 6.6.1 (our patched build), on a k-mesh of 4×4×4, shifted off Γ, with our own optimiser. PBEsol first relaxed 6 starts with no symmetry in a cell of 63 atoms: the dopant on its site, with its neighbours moved out or in, with a bond broken in either of two ways, and shaken. r²SCAN then relaxed the lowest few there, each with the symmetry that it nearly had, and the best once more with no symmetry and a bond stretched. That search was repeated in a cell of 28 atoms, where free electrons cost more, and its best form, if new, was tried too. The lowest, and up to five others that might be lower at this concentration, were then relaxed in this cell. A form with less symmetry is taken only if it's lower by about 0.03 eV. In r²SCAN, a dopant whose valence differs from the replaced atom's began with a moment, and unless one is given lost it, or was lower without it. A hybrid's own relaxation, which wasn't run, might trap a carrier that this leaves free.", "known_error": "The search can miss a lower form for a dopant with two or more spare electrons. ", "site": "Zn site, beside 4 O", "point_group": "m", "keeps_the_site's_symmetry": false, "dopant's_move_ang": 0.14, "bonds_ang": ["O 1.900", "O 1.965", "O 1.965", "O 2.018", "O 2.240"], "moment_bohr_magnetons": 1.04, "the_replaced_atom's_bonds_ang": ["O 1.969", "O 1.993", "O 1.993", "O 1.993"], "atoms_near_the_dopant_ang": ["Ti 0.000 0.000 0.000", "O 1.617 -0.934 0.354", "O -1.703 -0.891 0.409", "O -0.080 1.920 0.409", "O -0.050 0.029 -2.017", "O -0.042 0.024 2.240", "Ga 1.617 -0.933 2.481", "Ga -1.731 -0.926 2.453", "Ga -0.064 1.962 2.453", "Zn 3.270 0.067 -0.141", "Zn 1.577 -2.865 -0.141"], "other_forms": [{"energy_over_it_eV": 0.13, "site": "Zn site, beside 4 O", "point_group": "3m", "keeps_the_site's_symmetry": true, "dopant's_move_ang": 0.11, "bonds_ang": ["O 1.957", "O 1.957", "O 1.957", "O 2.009", "O 2.252"], "moment_bohr_magnetons": 1.12}], "notes": ["Another site or form lies close, and the other methods might prefer it."]}, "lattice_strain": {"method": "r²SCAN in VASP 6.6.1 (our patched build): the doped cell's stress, less the undoped cell's and corrected for the plane waves' cutoff and the forces left on its atoms, over the host's stiffness. This is the strain that would free the cell, to first order, averaged over the dopant's orientations. It includes the free carriers' own effect. The bands below are at the undoped lattice, and the gap's further change is the undoped host's under this strain, in r²SCAN.", "known_error": "Against measured lattices, for 17 dopants in Si, Ge, diamond, GaAs, GaSb and two oxides, the median error in the strain over the dopants' density was 0.25 Å³, or 9%, with every sign right, which passed our check. In those oxides, Nb's in SrTiO₃ was 1% too large, and Sn's in In₂O₃ 37% too small. It has no layered host.", "mean_linear_strain_percent": 0.639, "by_axis_percent": {"across c": 0.721, "along c": 0.475}, "linear_strain_over_the_dopants'_density_ang3": 2.08, "gap's_further_change_eV": -0.07}, "bands": {"method": "Each method is a self-consistent run in VASP 6.6.1 (our patched build) on the structure above, with a Gaussian smearing of 0.08 eV and no spin–orbit coupling. Our own script unfolds its orbitals by projecting them on the host's Bloch states. A doped cell's band edge is where most of the weight of the host's edge state has gone, so the dopant's own states may lie in the gap beyond it. Where the dopant splits degenerate states, an edge or valley is the mean of those that fold onto one k-point of the cell. Changes are from the same cell with no dopant, and an edge's own shift is against the mean potential at the cores of the host's atoms beyond the dopant's neighbours. A share on an atom is that of the weight within all the atoms' spheres. Carriers count as free where over half of their orbital (or 35%, if that gives a whole number of them) lies on the host's few states nearest the edge, or nearly all on its nearest dozen, and the edge itself holds some. Two filled orbitals that share one such state evenly count as one. The plane waves reach 430 eV, with the PAW files Ga_d_GW, In_d_GW, O_GW, Ti_sv and Zn_GW. The undoped host's Fermi surface for that many carriers comes from fine k-meshes of its primitive cell, in the same method, at 0 K, and gives the rigid bands' values. The unfolded band's shift and slope at 2 pairs of k-points then give the values with the dopant, and those with the same carriers in a uniform background in its place. Those points lie away from the array's Bragg planes, on HSE06's surface for the nearest of 0.5, 1, 2 or 3 carriers in the cell. An ordered array also slows an orbital just by mixing in the host's states that it folds nearby, as a random alloy wouldn't. So the slope is divided by that which the same mixture of up to 14 of the nearest would have in the rigid bands. The Fermi level and the edges keep the array's repulsion between those states, except among nearly level ones, whose mean is taken. The optical mass is ne²/ε₀ωp², with ωp unscreened, so a measured plasma edge lies lower by about √ε∞. It has no enhancement by phonons. None of these functionals has the carriers' dynamical screening, which narrows a real doped crystal's gap, and only the hybrid has part of their exchange. The absorption edge is the lowest vertical transition that the carriers don't block, whether or not it's allowed, with no excitons or band tails. The band that holds no carriers is taken to shift as its edge does. The array folds host states near the conduction edge onto each other, and the dopant's self-consistent potential mixes them. The scattering potential is the root-mean-square matrix element between those that first become nearly level, about 2.69 eV from the edge and 1.12 Å⁻¹ apart, times the cell's volume. Where a second band is nearly level at the same wavevector, the mean includes the element with it too, which may be zero by symmetry. In the Born approximation the rate of scattering between them goes as its square. It isn't a mobility, and says nothing of scattering between other states. It's left out where the dopant mixes them strongly with further levels. Levels are from the doped cell's valence edge, and their ranges are over the k-points that were run. The dopant's own are the states with over a quarter of their weight on it, within the energies that were looked at. For these levels, an edge that isn't well defined is taken as the undoped cell's, aligned by the potential at the cores, or, in a cell with no free carriers or partly filled band, as its lowest empty level, if that is higher.", "known_error": "The masses missed our check against measured plasma energies: for 10 pairs of host and dopant, HSE06's median error was 32%, and the meta-GGAs' 19 to 34%. In HSE06, Mo in In₂O₃ got no mass, and counts as a miss. P in Ge was within 1%, Sn in In₂O₃ about 10% too light, C in GaAs 45% too heavy, and Nb in SrTiO₃ 65% too light. Two labs' masses for Al in ZnO themselves differ by a factor of 1.8. The rise of the absorption edge, or of the Fermi level over the valence edge, missed our check: for 10 donors in oxides and GaN, HSE06's was always above the measured one, by a median of 0.24 eV, or 82%, and the meta-GGAs' by 0.23 to 0.29 eV. It had the right order in 39 of the 41 pairs of one lab's samples that differ by over 0.05 eV. The gap's narrowing by carriers missed our check: for Si in β-Ga₂O₃ and Zn in GaAs, HSE06 gave only about 12% of that inferred from measurements, and the meta-GGAs about 5%. Which of a dopant's carriers are bound, and its own levels, weren't checked against measurements, and one dopant in a cell can't be a mixture of charge states. Mo on 6.25% of In₂O₃'s In sites has no free electrons here in HSE06, though measured Mo-doped films have 2 to 5×10²⁰ cm⁻³. In our tests on F in ZnO and Al in Si, a cutoff of 620 eV with finer grids moved the meta-GGAs' change of gap, Fermi level and mass by at most 1%. For Al in 54 atoms of Si, a finer k-mesh moved HSE06's by 3%, 1% and under 1%. The array's shape matters. For 147 dopants in two shapes of cell, scaled to one concentration, r²SCAN's change of gap differed by a median of 0.012 eV (28% of it), and for one in ten by over 0.04 eV, or more than its own size. Between two shapes of cell, for 120 donors and acceptors in r²SCAN, the dopant's effect on the Fermi level differed by a median of 0.006 eV (2% of its depth), and for one in ten by over 0.04 eV (9%). Its effect on the mass differed by under 4% of the mass for nine in ten. ", "HSE06, a screened hybrid": {"k_mesh": "3×3×3, through Γ", "spin": "It was started with a moment, and the array's moments are all parallel. An edge's level is the two spins' mean.", "outcome": "Each dopant gives 1 free electron to the host's conduction band, or 3.1×10²¹ cm⁻³.", "moment_bohr_magnetons": {"cell": 1.03, "in_the_dopant's_sphere": 0.88, "in_its_neighbours'": -0.01}, "undoped_gap_eV": 2.996, "conduction_edge": {"shift_eV": -0.255, "weight_kept_percent": 97, "on_the_dopant_percent": 1.1, "minority_spin_over_majority_eV": 0.033}, "valence_edge": {"note": "It isn't well defined, since the dopant spreads its weight over levels that lie well apart.", "split_in_the_majority_spin_between": [{"shift_eV": -2.032, "weight_percent": 9}, {"shift_eV": -0.935, "weight_percent": 24}, {"shift_eV": -0.704, "weight_percent": 9}, {"shift_eV": -0.339, "weight_percent": 25}, {"shift_eV": 6.61, "weight_percent": 14}]}, "free_electrons": {"with_the_dopant": {"fermi_level_above_the_conduction_edge_eV": 2.041, "optical_mass_in_electron_masses": 0.611, "unscreened_plasma_energy_eV": 2.63}, "undoped_in_a_uniform_background": {"gap_change_eV": -0.244, "fermi_level_above_the_conduction_edge_eV": 2.116, "absorption_edge's_rise_eV": 1.874, "optical_mass_in_electron_masses": 0.607, "unscreened_plasma_energy_eV": 2.64}, "undoped_with_rigid_bands": {"fermi_level_above_the_conduction_edge_eV": 2.006, "absorption_edge's_rise_eV": 2.008, "optical_mass_in_electron_masses": 0.634, "optical_mass_by_axis": {"across c": 0.532}, "unscreened_plasma_energy_eV": 2.58, "states_at_the_fermi_level_per_eV_cm3": 3.2e+21}}, "band_at_the_fermi_surface": {"slope_over_the_undoped_band's": 1.04, "at_each_pair_of_k_points": [1.04, 1.03], "with_only_the_seven_nearest_put_down_to_the_array": 1.03, "with_the_array's_own_slowing": 1.03, "weight_kept_percent": 96, "on_the_dopant_percent": 1.7, "mostly_in_its_shell": "d", "on_the_replaced_atom_when_undoped_percent": 2.0}, "scattering_potential_for_electrons_eV_ang3": 11.0, "dopant's_own_levels": [{"shell": "d", "lies": "in the conduction band", "spin": "majority", "mean_eV": 2.84, "range_eV": [2.8, 2.89], "filled_percent": 100, "on_the_dopant_percent": 85}, {"shell": "d", "lies": "in the conduction band", "spin": "majority", "mean_eV": 5.8, "range_eV": [5.65, 5.88], "filled_percent": 0, "on_the_dopant_percent": 80}], "energies_looked_at_eV": [-1.4, 6.2]}, "r²SCAN, a meta-GGA": {"k_mesh": "6×6×6, shifted off Γ", "spin": "It was started with a moment, and the array's moments are all parallel. An edge's level is the two spins' mean.", "outcome": "Each dopant gives 1 free electron to the host's conduction band, or 3.1×10²¹ cm⁻³.", "moment_bohr_magnetons": {"cell": 1.0, "in_the_dopant's_sphere": 0.86, "in_its_neighbours'": -0.02}, "undoped_gap_eV": 1.748, "conduction_edge": {"shift_eV": 0.01, "weight_kept_percent": 97, "on_the_dopant_percent": 1.2, "minority_spin_over_majority_eV": 0.022}, "valence_edge": {"note": "It isn't well defined, since the dopant spreads its weight over levels that lie well apart.", "split_in_the_majority_spin_between": [{"shift_eV": -2.058, "weight_percent": 8}, {"shift_eV": -1.013, "weight_percent": 15}, {"shift_eV": -0.848, "weight_percent": 10}, {"shift_eV": -0.442, "weight_percent": 35}, {"shift_eV": 5.085, "weight_percent": 18}]}, "free_electrons": {"with_the_dopant": {"fermi_level_above_the_conduction_edge_eV": 1.909, "optical_mass_in_electron_masses": 0.664, "unscreened_plasma_energy_eV": 2.52}, "undoped_in_a_uniform_background": {"gap_change_eV": -0.003, "fermi_level_above_the_conduction_edge_eV": 1.997, "absorption_edge's_rise_eV": 1.996, "optical_mass_in_electron_masses": 0.653, "unscreened_plasma_energy_eV": 2.55}, "undoped_with_rigid_bands": {"fermi_level_above_the_conduction_edge_eV": 1.979, "absorption_edge's_rise_eV": 1.981, "optical_mass_in_electron_masses": 0.655, "optical_mass_by_axis": {"across c": 0.56}, "unscreened_plasma_energy_eV": 2.54, "states_at_the_fermi_level_per_eV_cm3": 3.4e+21}}, "band_at_the_fermi_surface": {"slope_over_the_undoped_band's": 0.99, "at_each_pair_of_k_points": [0.99, 0.99], "with_only_the_seven_nearest_put_down_to_the_array": 0.98, "with_the_array's_own_slowing": 0.98, "weight_kept_percent": 93, "on_the_dopant_percent": 3.4, "mostly_in_its_shell": "d", "on_the_replaced_atom_when_undoped_percent": 1.9}, "scattering_potential_for_electrons_eV_ang3": 6.0, "dopant's_own_levels": [{"shell": "d", "lies": "in the conduction band", "spin": "majority", "mean_eV": 3.21, "range_eV": [3.06, 3.31], "filled_percent": 100, "on_the_dopant_percent": 82}, {"shell": "d", "lies": "in the conduction band", "spin": "majority", "mean_eV": 4.09, "range_eV": [3.85, 4.36], "filled_percent": 0, "on_the_dopant_percent": 73}, {"shell": "d", "lies": "in the conduction band", "spin": "majority", "mean_eV": 5.18, "range_eV": [4.7, 6.32], "filled_percent": 0, "on_the_dopant_percent": 60}], "energies_looked_at_eV": [-1.5, 5.3]}, "TASK, a meta-GGA made for band gaps": {"k_mesh": "6×6×6, shifted off Γ", "spin": "It was started with a moment, and the array's moments are all parallel. An edge's level is the two spins' mean.", "outcome": "States that aren't host-like lie at the Fermi level and pin it, so each dopant gives about 0.87 free electrons to the host's conduction band, or 2.7×10²¹ cm⁻³. That is our estimate of what the band holds once it has one Fermi level with those states, whose own levels are held fixed. The run's coarse k-mesh counts 0.92. It's more sensitive still to the dopant's bonds, which are r²SCAN's in every method. ", "moment_bohr_magnetons": {"cell": 1.12, "in_the_dopant's_sphere": 1.05, "in_its_neighbours'": -0.13}, "undoped_gap_eV": 2.669, "conduction_edge": {"shift_eV": -0.061, "weight_kept_percent": 97, "on_the_dopant_percent": 1.1, "minority_spin_over_majority_eV": 0.081}, "valence_edge": {"note": "It isn't well defined, since the dopant spreads its weight over levels that lie well apart.", "split_in_the_majority_spin_between": [{"shift_eV": -1.102, "weight_percent": 8}, {"shift_eV": -0.965, "weight_percent": 11}, {"shift_eV": -0.475, "weight_percent": 42}, {"shift_eV": 5.621, "weight_percent": 10}, {"shift_eV": 5.664, "weight_percent": 10}]}, "free_electrons": {"with_the_dopant": {"fermi_level_above_the_conduction_edge_eV": 1.774}, "undoped_with_rigid_bands": {"fermi_level_above_the_conduction_edge_eV": 1.774, "absorption_edge's_rise_eV": 1.777, "optical_mass_in_electron_masses": 0.633, "optical_mass_by_axis": {"across c": 0.527}, "unscreened_plasma_energy_eV": 2.41, "states_at_the_fermi_level_per_eV_cm3": 3e+21}}, "dopant's_own_levels": [{"shell": "d", "lies": "in the conduction band", "spin": "majority", "mean_eV": 3.66, "range_eV": [3.55, 3.76], "filled_percent": 100, "on_the_dopant_percent": 83}, {"shell": "d", "lies": "in the conduction band", "spin": "majority", "mean_eV": 4.43, "range_eV": [4.19, 4.5], "filled_percent": 13, "on_the_dopant_percent": 81}, {"shell": "d", "lies": "in the conduction band", "spin": "majority", "mean_eV": 4.45, "range_eV": [4.32, 4.58], "filled_percent": 5, "on_the_dopant_percent": 81}, {"shell": "d", "lies": "in the conduction band", "spin": "majority", "mean_eV": 5.83, "range_eV": [5.2, 7.43], "filled_percent": 0, "on_the_dopant_percent": 63}], "energies_looked_at_eV": [-1.5, 6.1], "notes": ["We couldn't follow the unfolded band at the sampled k-points, where the dopant mixes strongly with it or another band crosses it, so it's given no mass, and its Fermi level takes the host's band as rigid beyond the edge."]}, "LAK, a meta-GGA made for gaps and bonding": {"k_mesh": "6×6×6, shifted off Γ", "spin": "It was started with a moment, and the array's moments are all parallel. An edge's level is the two spins' mean.", "outcome": "Each dopant gives 1 free electron to the host's conduction band, or 3.1×10²¹ cm⁻³.", "moment_bohr_magnetons": {"cell": 1.01, "in_the_dopant's_sphere": 0.88, "in_its_neighbours'": -0.01}, "undoped_gap_eV": 1.981, "conduction_edge": {"shift_eV": 0.033, "weight_kept_percent": 97, "on_the_dopant_percent": 1.2, "minority_spin_over_majority_eV": 0.022}, "valence_edge": {"note": "It isn't well defined, since the dopant spreads its weight over levels that lie well apart.", "split_in_the_majority_spin_between": [{"shift_eV": -2.052, "weight_percent": 8}, {"shift_eV": -1.037, "weight_percent": 12}, {"shift_eV": -0.89, "weight_percent": 10}, {"shift_eV": -0.456, "weight_percent": 38}, {"shift_eV": 5.234, "weight_percent": 19}]}, "free_electrons": {"with_the_dopant": {"fermi_level_above_the_conduction_edge_eV": 1.879, "optical_mass_in_electron_masses": 0.652, "unscreened_plasma_energy_eV": 2.55}, "undoped_in_a_uniform_background": {"gap_change_eV": 0.034, "fermi_level_above_the_conduction_edge_eV": 1.961, "absorption_edge's_rise_eV": 1.998, "optical_mass_in_electron_masses": 0.641, "unscreened_plasma_energy_eV": 2.57}, "undoped_with_rigid_bands": {"fermi_level_above_the_conduction_edge_eV": 1.952, "absorption_edge's_rise_eV": 1.954, "optical_mass_in_electron_masses": 0.642, "optical_mass_by_axis": {"across c": 0.554}, "unscreened_plasma_energy_eV": 2.57, "states_at_the_fermi_level_per_eV_cm3": 3.4e+21}}, "band_at_the_fermi_surface": {"slope_over_the_undoped_band's": 0.98, "at_each_pair_of_k_points": [0.99, 0.98], "with_only_the_seven_nearest_put_down_to_the_array": 0.98, "with_the_array's_own_slowing": 0.98, "weight_kept_percent": 93, "on_the_dopant_percent": 3.3, "mostly_in_its_shell": "d", "on_the_replaced_atom_when_undoped_percent": 2.0}, "scattering_potential_for_electrons_eV_ang3": 4.0, "dopant's_own_levels": [{"shell": "d", "lies": "in the conduction band", "spin": "majority", "mean_eV": 3.19, "range_eV": [3.05, 3.28], "filled_percent": 100, "on_the_dopant_percent": 84}, {"shell": "d", "lies": "in the conduction band", "spin": "majority", "mean_eV": 4.21, "range_eV": [3.94, 4.29], "filled_percent": 0, "on_the_dopant_percent": 74}, {"shell": "d", "lies": "in the conduction band", "spin": "majority", "mean_eV": 4.25, "range_eV": [4.05, 4.45], "filled_percent": 0, "on_the_dopant_percent": 76}], "energies_looked_at_eV": [-1.5, 5.5]}}, "run_times": ["PBEsol relaxation of a doped cell in VASP, 12 runs (28 to 63 atoms): 164 to 1,609 s each on 8 vCPUs (AMD EPYC, Intel Xeon).", "r²SCAN relaxation of a doped cell in VASP, 11 runs (28 to 63 atoms): 252 to 9,794 s each on 32 vCPUs (AMD EPYC, Intel Xeon).", "r²SCAN relaxation of a doped cell in VASP, 3 runs (28 atoms): 1,528 to 2,009 s each on 16 vCPUs (AMD EPYC).", "r²SCAN stress of the doped cell in VASP (28 atoms): 1,711 s on 32 vCPUs (AMD EPYC).", "r²SCAN stress of the undoped cell in VASP (28 atoms): 1,023 s on 16 vCPUs (AMD EPYC).", "r²SCAN bands of the doped cell in VASP (28 atoms): 1,550 s on 32 vCPUs (AMD EPYC).", "r²SCAN bands of the undoped cell in VASP (28 atoms): 681 s on 16 vCPUs (AMD EPYC).", "r²SCAN bands of the undoped cell with carriers in a uniform background in VASP (28 atoms): 618 s on 16 vCPUs (AMD EPYC).", "TASK bands of the doped cell in VASP (28 atoms): 1,095 s on 32 vCPUs (AMD EPYC).", "TASK bands of the undoped cell in VASP (28 atoms): 800 s on 16 vCPUs (Intel Xeon).", "TASK bands of the undoped cell with carriers in a uniform background in VASP (28 atoms): 610 s on 16 vCPUs (AMD EPYC).", "LAK bands of the doped cell in VASP (28 atoms): 1,574 s on 32 vCPUs (AMD EPYC).", "LAK bands of the undoped cell in VASP (28 atoms): 643 s on 16 vCPUs (AMD EPYC).", "LAK bands of the undoped cell with carriers in a uniform background in VASP (28 atoms): 654 s on 16 vCPUs (AMD EPYC).", "HSE06 bands of the doped cell in VASP (28 atoms): 7,349 s on 32 vCPUs (AMD EPYC).", "HSE06 bands of the undoped cell in VASP (28 atoms): 2,366 s on 32 vCPUs (AMD EPYC).", "HSE06 bands of the undoped cell with carriers in a uniform background in VASP (28 atoms): 2,464 s on 32 vCPUs (AMD EPYC)."]}